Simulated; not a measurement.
{"formula": "K2CO3", "space_group": "C2/c", "property": "point defect", "of": {"defect": "N on O's site", "site": ["O", "8f", 0.1719, 0.3959, 0.6872]}, "method": {"name": "HSE06 supercell at one k-point, with the atoms held where r²SCAN left them after a search in PBEsol, and corrected for its size", "program": "VASP 6.6.1, with our DFT code for the band gap and the permittivities, and pydefect 0.10.1 for the correction"}, "notes": ["Only the nearest neighbours are listed, so longer bonds may be left out.", "The remaining notes are on the crystal's structure and ground state.", "The gap in r²SCAN is typically 20 to 30% too narrow, by our tests."], "caution": "Some of these results are doubtful; see the notes after them.", "values": {"host_band_gap_eV": 5.79, "stable_charges": [0, -1], "transition_levels": [{"charges": "0/-1", "above_valence_band_eV": 3.4, "below_conduction_band_eV": 2.4}]}, "structure": {"cell": {"a": 5.592, "b": 10.033, "c": 6.752, "beta": 100.83}, "sites": [["K", "4a", 0, 0, 0], ["K", "4e", 0, 0.3344, 0.25], ["C", "4e", 0, 0.6681, 0.25], ["O", "4e", 0, 0.7969, 0.25], ["O", "8f", 0.1719, 0.3959, 0.6872]], "relaxed_in": "r²SCAN", "starting_structure": "a calculated one from the Materials Project"}, "ground_state": {"method": "r²SCAN", "program": "our DFT code", "energy_above_hull_meV_per_atom": 0, "magnetic_order": "none"}, "notes_on_the_results": {"notes": ["Charges from +1 to −1 were calculated, in a supercell of 60 atoms whose images lie 9.5 Å apart. There, at one mean-value k-point, away from Γ, VASP relaxed ten defect structures with PBEsol, and then, with r²SCAN, the best at each charge that the defect held. A relaxation stops, often at its first step in the second functional, once it is predicted to gain under 4 meV more in the first or 8 meV in the second, and that gain is counted. One that runs out of steps may have up to 50 meV left. The size correction (after Kumagai and Oba) uses a static permittivity of 5.9 to 7.9 by axis. Of two sites it is on the one that is lowest at a charge of −1, by 0.00 eV in PBEsol. Its other charges were started only there, and on another site its levels may differ.", "VASP then ran HSE06 on three of the defect's structures and on the perfect cell, with the atoms held. Those are the states that were stable in r²SCAN or might become so, and the hybrid hasn't tested any other charge. The valence-band top is the perfect cell's highest level, moved by r²SCAN's step from its k-point to the true top, and the gap of 5.8 eV is HSE06's by our DFT code.", "As the Fermi level rises through the gap, the defect's charge goes from 0 to −1. (0/−1) lies 3.40 eV above the valence-band top and 2.40 eV below the conduction-band bottom. No positive state was found to be stable in the gap.", "Counting from the valence-band top, the study from r²SCAN's energies, in the same gap, has (+1/0) at 0.12 eV; (0/−1) at 3.41 eV.", "At a charge of −1, it has 1 C at 1.29 Å, where O had 1 C at 1.29 Å. At a charge of 0, with one unpaired electron and 75% of the atoms' spin on one N, it has 1 C at 1.32 Å, where O had 1 C at 1.29 Å.", "HSE06 often makes so wide a gap too narrow, by a few tenths of an eV or, in the widest, by over 2 eV, so levels may lie further from one edge or both than is given, and one just inside the true gap may be missed.", "Another form of this crystal is 2 meV per atom lower, so this one may be unstable to a distortion that this supercell can't hold."], "on_the_method": {"known_error": "Only two deep acceptors' levels were checked, which were 0.06 and 0.13 eV deeper than measured."}}, "run_times": {"this_property": ["Our DFT code, r²SCAN single point (12 atoms, 48 k-points): 5 s on 4 vCPUs (AMD EPYC).", "Our DFT code, HSE06 single point with band energies (12 atoms, 30 k-points, bands at 1 k-point): 27 s on 16 vCPUs (AMD EPYC).", "Our DFT code, r²SCAN single point with band energies (12 atoms, 108 k-points, bands at 4 k-points): 6 s on 4 vCPUs (AMD EPYC).", "Our DFT code, r²SCAN DFPT Γ-point phonons, permittivity and Born charges with their ground state (12 atoms, 48 k-points, further k-points of its own for the field's response): 20 s on 16 vCPUs (AMD EPYC).", "pydefect, finite-size charge corrections, 11 runs: 2 to 3 s each on 4 vCPUs (AMD EPYC), summing to 30 s.", "Its runs, timed or not, include those on the perfect crystal, and the semilocal search for the defect's structures."]}}